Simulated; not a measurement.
{"formula": "Lu2Ge2O7", "space_group": "P-1", "property": "doping limits", "method": {"name": "r²SCAN supercells of the charged native defects, at one k-point, corrected for their size, and set against HSE06's band edges", "program": "VASP 6.6.1, with our DFT code for the band edges and the permittivity, and pydefect 0.10.1 for the correction", "known_error": "Where two crystals' limits differed by 0.75 eV or more, the one with the lower value had reached the higher measured carrier density in 26 of 26 p-type pairs, mostly against three oxides, and 36 of 47 n-type ones, and in wide gaps the limits can be too hopeful by 0.7 eV or more."}, "notes": ["The limits are from vacancies of Lu, Ge and O; the vacancy of a whole GeO₄ ion; interstitial Lu, Ge and O; the antisites O on Lu, O on Ge, Lu on O, Ge on O, Ge on Lu and Lu on Ge. Of the sites of O, only three were calculated. Net charges are in brackets, with any spin. With its electrons paired, each is taken at its usual charges, or, if it has none, at growing charges of both signs, up to one that is too great for it, and beyond 4 only as far as its ions' full charges lead. Unpaired electrons are tried where one of those states has a level for them. A listed state needn't be the defect's stable one anywhere in the gap, and at a high charge may include carriers that the host traps beside it. No molecular ion was calculated as an interstitial. The supercell has 88 atoms, and its images lie 9.9 Å apart. There, at one mean-value k-point, away from Γ, VASP relaxed 141 defect structures with PBEsol, and then, with r²SCAN, each defect's best at each charge that it held. A relaxation stops, often at its first step in the second functional, once it is predicted to gain under 4 meV more in the first or 8 meV in the second, and that gain is counted. One that runs out of steps may have up to 50 meV left. The size correction (after Kumagai and Oba) uses a static permittivity of 11.0 to 14.9 by axis.", "A limit is the Fermi level at which the first of these native defects costs nothing, and says nothing of whether a dopant dissolves or is shallow.", "The remaining notes are on the crystal's structure and ground state.", "The gap in r²SCAN is typically 20 to 30% too narrow, by our tests."], "caution": "Some of these results are doubtful; see the notes after them.", "structure": {"cell": {"a": 6.583, "b": 6.795, "c": 6.824, "alpha": 83.87, "beta": 63.16, "gamma": 82.19}, "sites": [["Lu", "2i", 0.2313, 0.4462, 0.2434], ["Lu", "2i", 0.2447, 0.8444, 0.8366], ["Ge", "2i", 0.2302, 0.9387, 0.3514], ["Ge", "2i", 0.298, 0.3336, 0.7299], ["O", "2i", 0.0385, 0.9008, 0.6403], ["O", "2i", 0.1369, 0.1613, 0.9271], ["O", "2i", 0.1435, 0.4632, 0.5959], ["O", "2i", 0.2555, 0.7657, 0.1692], ["O", "2i", 0.3516, 0.5114, 0.87], ["O", "2i", 0.3921, 0.1442, 0.2453], ["O", "2i", 0.4481, 0.7937, 0.4518]], "relaxed_in": "r²SCAN", "starting_structure": "a calculated one from the Open Quantum Materials Database"}, "values": {"host_band_gap_eV": 5.3, "p_type_limit_above_valence_band_eV": 1.53, "n_type_limit_below_conduction_band_eV": 1.69, "growth_for_these_limits": "the best for each doping"}, "ground_state": {"method": "r²SCAN", "program": "our DFT code", "energy_above_hull_meV_per_atom": 46, "magnetic_order": "none"}, "notes_on_the_results": {"notes": ["Aligned by the mean electrostatic potential, HSE06's valence-band top lies 0.82 eV below r²SCAN's, and its conduction-band bottom 0.33 eV above r²SCAN's, whose gap is 4.15 eV with the supercell's settings. The chemical potentials are bounded by the crystal's competing phases, calculated in our DFT code with r²SCAN at 0 K, and by O₂ at 1000 K and 1 bar, with free energies from CODATA and the NIST-JANAF tables. Any lower form of its own formula is ignored. These energies put the crystal 5 meV per atom above its competing phases of other formulas, which is within the functional's error, so it is taken as level with them, which narrows the chemical potentials' range or fixes them.", "p-type limit: 1.53 eV, counted from the valence-band top into the gap. With the Fermi level there, the O vacancy (2+) costs nothing. This is with chemical potentials, counted from the elements at 0 K, of −8.27 eV for Lu, −3.25 eV for Ge and −1.10 eV for O, in equilibrium with O₂ gas at 1000 K and 1 bar, solid GeO₂ from the Materials Project and solid Lu₆Ge₄O₁₇ from the Materials Project.", "In that growth, with the Fermi level at the valence-band top, the formation energies, in the order in which the donors would pin it, are −3.05 eV for the O vacancy (2+), −3.08 eV for the GeO₄ vacancy (4+), −2.75 eV for interstitial Ge (4+), −3.28 eV for Lu on O (5+), −3.52 eV for Ge on O (6+), −0.57 eV for Ge on Lu (+), −1.51 eV for interstitial Lu (3+), −1.75 eV for Ge on O (4+), −1.72 eV for Ge on O (5+, spin 1/2), −0.58 eV for Lu on O (4+, spin 1/2), −0.31 eV for interstitial Ge (3+, spin 1/2), 0.33 eV for the GeO₄ vacancy (3+, spin 1/2), 0.77 eV for Ge on O (3+, spin 1/2), 0.75 eV for interstitial Ge (2+), 0.40 eV for the O vacancy (+, spin 1/2), 2.22 eV for Lu on O (3+), 2.53 eV for Ge on O (2+), 4.20 eV for O on Ge (3+, spin 1/2), 4.85 eV for O on Ge (2+), 5.49 eV for Lu on O (2+, spin 1/2), 5.53 eV for O on Ge (+, spin 1/2), 6.48 eV for Ge on O (+, spin 1/2), 9.01 eV for O on Lu (+) and 10.85 eV for Lu on O (+, spin 1). Where a defect costs more at a greater charge, by these energies it never takes that charge with the Fermi level in the gap. For a lower form of interstitial Ge (4+), a lower form of Lu on O (+, spin 1) and a lower form of Lu on O (3+) there is only a rough estimate from PBEsol, by which each would pin the Fermi level later. Around the O vacancy (2+), its 2 nearest Ge (at first 1.81 to 1.93 Å away) move about 0.25 Å outwards.", "n-type limit: 1.69 eV, counted from the conduction-band bottom into the gap. With the Fermi level there, interstitial O (2−) costs nothing. This is with chemical potentials, counted from the elements at 0 K, of −5.83 eV for Lu, 0.00 eV for Ge and −2.73 eV for O, in equilibrium with elemental Ge, solid GeO₂ from the Materials Project and solid Lu₆Ge₄O₁₇ from the Materials Project.", "In that growth, with the Fermi level at the conduction-band bottom, the formation energies, in the order in which the acceptors would pin it, are −3.37 eV for interstitial O (2−), −2.97 eV for the Lu vacancy (3−), −4.73 eV for O on Lu (5−), −0.71 eV for Ge on Lu (−), −3.23 eV for O on Ge (6−), −1.73 eV for O on Lu (4−, spin 1/2), −1.58 eV for the Ge vacancy (4−), −1.21 eV for O on Ge (5−, spin 1/2), 0.41 eV for O on Lu (3−), 0.36 eV for the Lu vacancy (2−, spin 1/2), 0.23 eV for interstitial O (−, spin 1/2), 0.82 eV for the Ge vacancy (3−, spin 1/2), 1.73 eV for O on Ge (4−), 0.67 eV for Lu on Ge (−), 3.10 eV for Ge on O (4−), 3.58 eV for O on Ge (3−, spin 1/2), 2.89 eV for Ge on O (2−), 3.28 eV for O on Lu (2−, spin 1/2), 5.56 eV for Lu on O (3−), 6.07 eV for Lu on O (2−, spin 1/2), 6.35 eV for O on Ge (2−), 4.27 eV for Ge on O (−, spin 1/2), 6.75 eV for O on Lu (−), 7.60 eV for Lu on O (−) and 9.45 eV for O on Ge (−, spin 1/2). Where a defect costs more at a greater charge, by these energies it never takes that charge with the Fermi level in the gap. For a lower form of Ge on O (2−) and a lower form of Ge on O (4−) there is only a rough estimate from PBEsol, by which each would pin the Fermi level later. Interstitial O (2−) has 2 Ge at 2.11 to 2.28 Å, 4 Lu at 2.33 to 2.77 Å and 4 O at 2.42 to 2.56 Å.", "HSE06 often falls short in a gap this wide. DD-RSH-CAM, a hybrid whose exact exchange follows the crystal's screening in r²SCAN, puts the band edges 6.9 eV apart, by our DFT code and without spin–orbit coupling. In oxides that is often 0.5 eV or more too wide. With its edges in place of HSE06's, the same defects would give a p-type limit of 2.68 eV and an n-type limit of 2.14 eV. In our tests on four oxides and nitrides, published n-type limits lay within about 0.2 eV of DD-RSH-CAM's, and three p-type ones between the two hybrids'.", "O on Lu (3+), O on Lu (2+) and O on Ge (4+) are left out, since each doesn't hold that charge here, and takes electrons from the valence band or from distant atoms. Ge on O (3−) is left out, since it doesn't hold that charge here, and gives electrons to the conduction band or to distant atoms. Whether a defect holds a charge was tested only in PBEsol or r²SCAN, so a state that is left out might be held with the Fermi level between r²SCAN's band edge and HSE06's. One of the runs for O on Ge (4−) gave no usable energy, so a cheaper form may have been missed. A hole or an electron in a wide orbital that is made of a band's own states is taken to move with that band's edge from r²SCAN to HSE06. The formation energies above include that change, which is 1.65 eV for O on Lu (+).", "The remaining notes are on the crystal's structure and ground state.", "The crystal's relaxation began in space group P1 with 22 atoms in the primitive cell, and ended within 0.03 Å of the higher symmetry of space group P-1.", "The crystal lies 46 meV per atom above another structure of this formula, one built by analogy with a form of Ho₂Ge₂O₇, in space group Fd-3m.", "Another structure of this formula, a measured one (COD 1563634) in space group P4_12_12, lies 28 meV per atom below the crystal."]}, "run_times": {"this_property": ["Our DFT code, r²SCAN single point (22 atoms, 36 k-points): 20 s on 4 vCPUs (AMD EPYC).", "Our DFT code, r²SCAN single point (22 atoms, 180 k-points): 25 s on 16 vCPUs (AMD EPYC).", "Our DFT code, HSE06 single point with band energies (22 atoms, 3×3×3 k-mesh, bands at 1 k-point): 1.9 min on 16 vCPUs (AMD EPYC).", "Our DFT code, r²SCAN single point with band energies (22 atoms, 80 k-points, bands at 4 k-points): 16 s on 16 vCPUs (AMD EPYC).", "Our DFT code, r²SCAN DFPT Γ-point phonons, permittivity and Born charges with their ground state (22 atoms, 36 k-points, further k-points of its own for the field's response): 54 s on 16 vCPUs (AMD EPYC).", "pydefect, finite-size charge corrections, 190 runs: 1 to 4 s each on 4 vCPUs, summing to 6.5 min.", "Our DFT code, r²SCAN DFPT permittivity and Born charges with their ground state (22 atoms, 36 k-points, further k-points of its own for the field's response): 48 s on 16 vCPUs (Intel Xeon).", "Our DFT code, RPA@r²SCAN dielectric matrix at one q-point with its ground state (22 atoms, 4 k-points, 1,124 empty bands, 150 eV screening cutoff): 52 s on 16 vCPUs (Intel Xeon).", "Our DFT code, DD-RSH-CAM single point (22 atoms, 3×3×3 k-mesh): 3.5 min on 16 vCPUs (Intel Xeon).", "Our DFT code, DD-RSH-CAM's screened stand-in single point with band energies (22 atoms, 3×3×3 k-mesh, bands at 1 k-point): 2.5 min on 16 vCPUs (Intel Xeon).", "Its runs, timed or not, include those on the perfect crystal, and any on an element, but not those behind its hull of competing phases."]}}